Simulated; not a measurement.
{"formula": "AgTa2F12", "space_group": "P-1", "property": "surface energy and band edges", "of": {"face": "(1 0 0)", "termination": "F, with 2 F at 1.60 Å beneath it as cut"}, "method": {"name": "r²SCAN+rVV10 on a slab, with HSE06 for the band edges that are marked so", "program": "dft", "known_error": "Magnets with a gap are untested, and on ten faces of other crystals ionisation energies were on average 0.8 eV too low in r²SCAN and 0.4 eV off in HSE06, and up to 1.7 and 1.1 too low."}, "notes": ["The slab was started in the crystal's magnetic order, and no other was tried at the face.", "Layers, chains or molecules can stay where the learned potential left them, with forces under the limit, so the outer atoms' moves are unsure.", "The moments are sizes, for each element's outermost atoms, however deep those lie. Each is within a sphere whose radius is about 0.4 of its atom's shortest bond, so a change in that bond at the face changes the value by that alone.", "The cut isn't flat, but goes round some atoms.", "The cut breaks 4.3 Ag–F (2.44 Å) bonds per nm², for the two new faces together.", "The slab's atoms weren't shaken in DFT, so any distortion that orders the orbitals at the face may have been missed. In our tests with a U on six faces whose ions have a choice of orbitals, shaking lowered two surface energies, by 12 and 23%.", "The slab is bare and stoichiometric. A learned potential (PET-OMat) chose its cut and starting positions, from which r²SCAN+rVV10 relaxed it, with its middle held. A reconstruction may have been missed.", "The values leave out spin–orbit coupling.", "The remaining notes are on the crystal's structure and ground state.", "Without a U, the gap in r²SCAN+rVV10 of a compound with moments on an open d shell can be several times too narrow.", "r²SCAN+rVV10 can choose the wrong magnetic order, or give one to a crystal that really has none."], "caution": "The crystal's structure or ground state is in some doubt; see the notes after the results.", "structure": {"cell": {"a": 4.975, "b": 5.417, "c": 8.782, "alpha": 76.56, "beta": 88.6, "gamma": 65.64}, "sites": [["Ag", "1a", 0, 0, 0], ["Ta", "2i", 0.2335, 0.5262, 0.7218], ["F", "2i", 0.1669, 0.2461, 0.2743], ["F", "2i", 0.1995, 0.2797, 0.9253], ["F", "2i", 0.1799, 0.2804, 0.6237], ["F", "2i", 0.2893, 0.7417, 0.8663], ["F", "2i", 0.2972, 0.7504, 0.545], ["F", "2i", 0.3525, 0.6907, 0.2242]], "relaxed_in": "r²SCAN+rVV10", "starting_structure": "a measured one from the Crystallography Open Database", "slab": {"atoms": 75, "thickness_A": 22.6, "surface_cell": {"a": 5.42, "b": 8.78, "gamma": 76.6}}}, "values": {"surface_energy_J_per_m2": 0.22, "ionisation_energy_eV": 9.6, "electron_affinity_eV": 8.32, "ionisation_energy_hse06_eV": 11.0, "electron_affinity_hse06_eV": 7.79, "gap_at_face_eV": 1.27, "tensile_surface_stress_averaged_over_directions_N_per_m": 0.1, "outer_atoms_move_out_from_slab_middle_A": {"F": 0.04}, "moment_within_spheres_of_topmost_atoms_μB": {"Ag": 0.61}, "their_moment_within_spheres_in_the_crystal_μB": {"Ag": 0.62}}, "ground_state": {"method": "r²SCAN+rVV10", "program": "dft", "energy_above_hull_meV_per_atom": 0, "magnetic_order": "ferromagnetic", "kind_of_order_is_decided_in_this_method": false}, "notes_on_the_results": {"notes": ["The remaining notes are on the crystal's structure and ground state.", "Its volume ends 6% smaller than in the measured structure from which it began. The calculation leaves out thermal and zero-point expansion.", "The magnetic order is undecided, since the lowest states are too close to rank with confidence."]}, "run_times": {"this_property": ["The learned potential PET-OMat, first guess at the structure, which DFT may not use (15 atoms): 11 s on 4 vCPUs (AMD EPYC).", "The learned potential PET-OMat, screening and relaxations of candidate slabs, 4 runs: from 2.0 min (at most 96 atoms, 1 face) to 8.9 min (at most 96 atoms, 13 faces) on 16 vCPUs (AMD EPYC), summing to 19 min.", "r²SCAN+rVV10 relaxation in a fixed cell, 6 runs (spin-polarised, cell with vacuum): from 29 s (30 atoms, 12 k-points, 7 steps) to 78 s (75 atoms, 6 k-points, 7 steps) on 16 vCPUs (AMD EPYC), summing to 5.3 min.", "r²SCAN+rVV10 single point, 12 runs (spin-polarised): from 10 s (15 atoms, 60 k-points) to 74 s (75 atoms, 12 k-points, cell with vacuum) on 16 vCPUs (AMD EPYC), summing to 6.0 min.", "r²SCAN+rVV10 single point with band energies, 4 runs (spin-polarised): from 8 s (15 atoms, 40 k-points, bands at 1 k-point) to 2.5 min (75 atoms, 12 k-points, bands at 29 k-points, cell with vacuum) on 16 vCPUs (AMD EPYC), summing to 5.6 min.", "HSE06 single point with band energies (15 atoms, 40 k-points, bands at 3 k-points, spin-polarised): 34 s on 16 vCPUs (AMD EPYC).", "HSE06 single point, 3 runs (spin-polarised, cell with vacuum): from 72 s (30 atoms, 9 k-points) to 2.4 min (45 atoms, 6 k-points) on 16 vCPUs (AMD EPYC), summing to 6.0 min.", "Together these used 11 vCPU-hours.", "These runs were for 3 cuts of its faces together."]}}